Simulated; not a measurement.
{"formula": "Sc4Ni2PdAg", "space_group": "R-3m", "property": "relaxed structure and formation energy", "method": {"name": "r²SCAN", "program": "dft", "known_error": "On alloys and other crystals with few anions or none in our tests, it missed measured formation enthalpies by 0.05 eV per atom and volumes by 1.5% on average. Its competing phases and elements may have used any of our builds. Put on one zero, their energies agreed within 0.13 meV per atom in nine of ten, but about one magnetic run in fifty ended in another state."}, "notes": ["A learned potential took the relaxation's first steps, and DFT finished it. No distortion of lower symmetry was looked for, except any that an order of spins or orbitals brings, so the crystal may be unstable against one.", "The hull is built from a list of measured and predicted phases of these elements, in the same method. Most of those were relaxed by a learned potential and then loosely by DFT, which in a few left the potential's cell as it was.", "In our tests the cohesive energies of 22 transition metals missed by 0.4 eV per atom on average, and a compound carries its elements' errors in proportion.", "The states at the Fermi level are averaged over about 0.1 eV.", "A label such as Sc1 counts that element's sites, in the structure's order.", "Our list of phases has no other structure of this formula, so none was compared.", "This is the lowest state found from ten collinear starts."], "structure": {"cell": {"a": 4.606, "c": 22.599}, "sites": [["Sc", "6c", 0, 0, 0.1225], ["Sc", "6c", 0, 0, 0.373], ["Ni", "6c", 0, 0, 0.2507], ["Pd", "3a", 0, 0, 0], ["Ag", "3b", 0, 0, 0.5]], "relaxed_in": "r²SCAN", "before_relaxation": {"source": "a calculated one from the Alexandria database", "space_group": "R-3m", "cell": {"a": 4.639, "c": 22.741}, "sites": [["Sc", "6c", 0, 0, 0.1224], ["Sc", "6c", 0, 0, 0.3728], ["Ni", "6c", 0, 0, 0.2505], ["Pd", "3a", 0, 0, 0], ["Ag", "3b", 0, 0, 0.5]]}}, "values": {"formation_energy_eV_per_atom": -0.489, "energy_above_hull_meV_per_atom": 38, "cohesive_energy_eV_per_atom": 4.54, "band_gap_eV": 0.0, "states_at_fermi_level_per_eV_per_atom": 0.64, "unenhanced_sommerfeld_coefficient_mJ_per_K2_per_mol_of_atoms": 1.52, "density_g_per_cm3": 6.14, "volume_Å3_per_atom": 17.3, "magnetic_order": "none", "dimensions_of_bonding": 3, "is_polar": false, "nearest_neighbours_Å": {"Sc–Ni": 2.76, "Sc–Pd": 2.77, "Sc–Ag": 2.84}, "neighbours": {"Sc1": "1 Pd at 2.77 Å, 4 Ni (3 at 2.81 and 1 at 2.90 Å), 3 Ag at 2.84 Å and 6 Sc (3 at 3.25 and 3 at 3.32 Å)", "Sc2": "4 Ni (1 at 2.76 and 3 at 2.83 Å), 3 Pd at 2.81 Å, 1 Ag at 2.87 Å and 6 Sc (3 at 3.21 and 3 at 3.25 Å)", "Ni": "8 Sc at 2.76 to 2.90 Å, 3 Pd at 3.25 Å and 3 Ag at 3.27 Å", "Pd": "8 Sc (2 at 2.77 and 6 at 2.81 Å) and 6 Ni at 3.25 Å", "Ag": "8 Sc (6 at 2.84 and 2 at 2.87 Å) and 6 Ni at 3.27 Å"}, "lowest_mixture_of_other_formulas": [{"formula": "Sc3Ni2Ag", "space_group": "P4/mmm", "share_of_atoms": 0.375, "formation_energy_eV_per_atom": -0.401, "structure_is_by_analogy": true}, {"formula": "Sc3Pd2Ag", "space_group": "P4/mmm", "share_of_atoms": 0.375, "formation_energy_eV_per_atom": -0.695, "structure_is_by_analogy": true}, {"formula": "ScNi", "space_group": "Pm-3m", "share_of_atoms": 0.25, "formation_energy_eV_per_atom": -0.466, "structure_is_from": "the Materials Project"}], "energy_above_that_mixture_meV_per_atom": 38}, "notes_on_the_results": {"notes": ["The formation energy is relative to hcp Sc (ferromagnetic in r²SCAN, unlike the real metal; the moments lower that metal by about 40 meV per Sc atom), ferromagnetic fcc Ni, fcc Pd (ferromagnetic in r²SCAN, unlike the real metal; the moments lower that metal by about 10 meV per Pd atom) and fcc Ag."]}, "run_times": {"relaxation_and_ground_state": ["The learned potential PET-OMat, first guess at the structure, which DFT may not use (8 atoms): 10 s on 4 vCPUs (AMD EPYC).", "r²SCAN single point, 9 runs: from 9 s (8 atoms, 256 k-points, light settings) to 44 s (16 atoms, 128 k-points, spin-polarised, light settings) on 4 vCPUs (AMD EPYC), summing to 3.1 min.", "r²SCAN single point, 6 runs (spin-polarised): from 16 s (16 atoms, 128 k-points, light settings) to 35 s (8 atoms, 864 k-points) on 16 vCPUs (AMD EPYC), summing to 2.5 min.", "r²SCAN relaxation, 2 runs (8 atoms, 256 k-points, spin-polarised, 4 steps): 11 to 15 s each on 16 vCPUs (AMD EPYC).", "r²SCAN single point with band energies (8 atoms, 392 k-points, bands at 154 k-points): 24 s on 4 vCPUs (AMD EPYC).", "Together these used 62 vCPU-minutes."]}}